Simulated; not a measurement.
{"formula": "BaCa2Zn", "space_group": "P4/mmm", "property": "optical response and colour of a metal", "method": {"name": "r²SCAN", "program": "dft", "known_error": "In our tests on 21 metals, its reflectance near 633 nm missed the measured one by 4 percentage points in the median, but by 19 to 28 in copper, TiN and AuAl₂, and in an earlier test by 38 in VN."}, "notes": ["The spectrum is that of independent particles, without local fields or spin–orbit coupling. The free electrons' damping isn't calculated, but taken as 0.1 eV. The transitions between bands are smeared by 0.1 eV, and their lifetimes, which would smooth peaks and dips, are left out.", "A reflectance is a flat surface's at normal incidence, and the colour is that of its mirror reflection in daylight. They and ε are means over polarisations. The film is free-standing and has that mean ε, and the sunlight is AM1.5G. The sphere is far smaller than the wavelength, and a value for a range is a mean over photon energy. The dip is the lowest clear local minimum from 390 to 750 nm, and its place is only rough.", "These are the figures of the magnetic order that is given, and can change much with that order. The plasma energy and colour can be far off if the moments are false.", "The lowest plasmon is taken as the first energy at which ε₁ rises through zero with an ε₂ under 2, or under 5 if that zero is sharp. The strongest peak of energy loss can lie far higher. Over 8 eV ε₁ often grazes zero, so the plasmon can be many eV wide, and another zero could have counted. Its energy hasn't been tested against measurement."], "caution": "The crystal's structure or ground state is in some doubt; see the notes after the results.", "structure": {"cell": {"a": 3.798, "c": 10.403}, "sites": [["Ba", "1a", 0, 0, 0], ["Ca", "2h", 0.5, 0.5, 0.3311], ["Zn", "1b", 0, 0, 0.5]], "relaxed_in": "r²SCAN", "starting_structure": "a calculated one from the Alexandria database"}, "values": {"unscreened_plasma_energy_of_free_electrons_eV": 2.97, "least_unscreened_plasma_energy_over_polarisations_eV": 1.34, "polarisation_of_plasmon_and_onset": "across c", "lowest_plasmon_eV": 8.31, "interband_onset_eV": null, "reflectance_percent": {"450 nm": 58, "550 nm": 62, "633 nm": 57, "650 nm": 58}, "permittivity_at_633_nm": {"ε1": -5.5, "ε2": 10}, "dip_in_reflectance": {"wavelength_nm": 620, "reflectance_percent": 56}, "interband_ε2": {"0.5 eV": 66, "0.75 eV": 35, "1 eV": 22, "1.25 eV": 16, "1.5 eV": 14, "2 eV": 10, "3 eV": 3.6, "5 eV": 2.5}, "plasmonic_quality_−ε1/ε2_at_633_nm": 0.55, "colour_CIELAB": {"L*": 82, "a*": -4, "b*": 2, "C*": 4}, "sunlight_absorbed_by_an_opaque_piece_percent": 37, "daylight_through_a_10_nm_film_percent": 43, "width_of_hyperbolic_range_eV": 0.0, "absorption_of_a_small_sphere_in_water_um2_per_um3": {"400 to 700 nm": 44, "700 to 1350 nm": 8.2}, "mean_interband_ε2_from_800_to_2500_nm": 26}, "ground_state": {"method": "r²SCAN", "program": "dft", "energy_above_hull_meV_per_atom": 45, "magnetic_order": "antiferromagnetic"}, "notes_on_the_results": {"notes": ["The free electrons' plasma energy is 2.97 eV (3.5 across c and 1.3 along c). The plasmon is given for light polarised across c, where the crystal conducts best. With the transitions between bands, the lowest plasmon lies at 8.31 eV, where that polarisation's ε₁ rises through zero and ε₂, with the free electrons' part, is 0.57. By axis, the lowest plasmons are: none under 8 eV across c and 5.71 eV (a zero at 4.21 eV is too damped) along c.", "For light polarised across c, the ε₂ of the transitions between bands is already over 1 at 0.3 eV, the lowest energy that is looked at, so no onset is given. A clear window, in which it stays under 1 just above the plasmon, is looked for only where the plasmon lies under 5 eV.", "At 633 nm, depending on the polarisation, it reflects 58% across c and 54% along c, a contrast of 4 points.", "Between 0.5 and 5 eV, a small sphere of it in water absorbs with its most prominent peak at 3.18 eV, where its cross-section for each volume is 104 μm² per μm³ and ε is −2.8 + 2.8i for the polarisation that absorbs most. The sphere's plasmon needs ε₁ near −3.5 and a small ε₂.", "From 4.22 eV to 4.72 eV, ε₁ is negative for one polarisation and positive for another, and that is the widest of several such stretches. But to count as hyperbolic it has to be larger in size than ε₂ in both, and no such range is 0.05 eV wide. Within that stretch it comes nearest at 4.48 eV, where ε is −0.94 + 3.3i across c and 0.69 + 3.3i along c.", "The remaining notes are on the crystal's structure and ground state.", "Only some starts reach its moments, and DFT often gives such a metal moments that the real one lacks, so this one's may not be real."]}, "run_times": {"this_property": ["r²SCAN single point with independent-particle optics (8 atoms, 784 k-points, 154 bands, k·p interpolation between the k-points, spin-polarised): 4.2 min on 16 vCPUs (Intel Xeon)."]}}